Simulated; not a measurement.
{"formula": "Sb2O3", "space_group": "Pccn", "property": "point defect", "of": {"defect": "Te on Sb's site"}, "method": {"name": "r²SCAN supercell at one k-point, searched from several starting structures in PBEsol, relaxed in VASP, given its energies by single points in our DFT code, corrected for its size, and set against HSE06's band edges", "program": "VASP 6.6.1 for the supercells' structures, with our DFT code for their energies, our DFT code for the band edges and the permittivity, and pydefect 0.10.1 for the correction", "known_error": "Twenty donors' levels were 0.15 eV from measured ones on average, but the seven deeper than 0.1 eV were 0.4 off and the worst 1.4; formation energies were 0.5 eV off for Schottky and Frenkel pairs, nearly all in halides, and a like calculation of neutral oxygen vacancies was 0.8 eV off. All those tests but the oxygen vacancies' had VASP's energies for the supercells, and not our DFT code's. The cells weren't relaxed again in our DFT code, which would usually change the energies only slightly. A capture's relaxation and emission peak are more sensitive to that."}, "notes": ["Charges from +1 to −3 were calculated, in a supercell of 80 atoms whose images lie 10.9 Å apart. There, at one mean-value k-point, away from Γ, VASP relaxed 16 defect structures with PBEsol, and then, with r²SCAN, the best at each charge that the defect held. A relaxation stops, often at its first step in the second functional, once it is predicted to gain under 4 meV more in the first or 8 meV in the second, and that gain is counted. One that runs out of steps may have up to 50 meV left. The size correction (after Kumagai and Oba) uses a static permittivity taken as 13 to over 200 by axis. In our DFT code's perturbation theory with r²SCAN a polar vibration is too near zero in frequency to fix the permittivity, and that vibration is taken as real and very soft.", "The remaining notes are on the crystal's structure and ground state.", "The gap in r²SCAN is typically 20 to 30% too narrow, by our tests."], "caution": "Some of these results are doubtful; see the notes after them.", "structure": {"cell": {"a": 5.029, "b": 12.519, "c": 5.438}, "sites": [["Sb", "8e", 0.0465, 0.1274, 0.1786], ["O", "4c", 0.25, 0.25, 0.0247], ["O", "8e", 0.152, 0.0592, 0.8567]], "relaxed_in": "r²SCAN", "starting_structure": "a measured one from the Crystallography Open Database"}, "values": {"host_band_gap_eV": 3.19, "stable_charges": [1, -3], "transition_levels": [{"charges": "+1/-3", "above_valence_band_eV": 2.11, "below_conduction_band_eV": 1.09}], "formation_energy_with_fermi_level_at_valence_band_top_eV": {"+1": -0.72, "-1": 3.69, "-2": 5.85, "-3": 7.7}, "formation_energy_with_fermi_level_in_mid_gap_eV": 0.88, "growth_for_these_energies": {"favours_the_defect": "most", "chemical_potentials_from_elements_at_0_K_eV": {"Te": 0.0, "Sb": -0.55}, "in_equilibrium_with": ["elemental Te", "solid SbO₂ from the Materials Project"]}, "capture_of_a_carrier": {"charge_before": -3, "captures": "hole", "zero_phonon_line_eV": 1.85, "relaxation_energy_eV": 0.76, "mean_phonon_energy_meV": 46, "huang_rhys_factor": null, "classical_barrier_to_nonradiative_capture_eV": 0.39, "emission_peak_if_radiative_eV": 1.09, "emission_width_at_300_K_eV": 0.52}}, "ground_state": {"method": "r²SCAN", "program": "our DFT code", "energy_above_hull_meV_per_atom": 0, "magnetic_order": "none"}, "notes_on_the_results": {"notes": ["Aligned by the mean electrostatic potential, HSE06's valence-band top lies 0.38 eV below r²SCAN's, and its conduction-band bottom 0.20 eV above r²SCAN's, whose gap is 2.61 eV with the supercell's settings. These values leave out spin–orbit coupling, which hardly changes the ground state's gap. Unless it is said below, a deep level stays put while those edges move, so its depth changes by that edge's shift.", "The formation energies and levels are from single points in our DFT code with r²SCAN, at the same k-point, on the structures that VASP relaxed: the perfect cell's and the defect's at charges of +1, 0, −1, −2 and −3, and also as the trapped electron distorts it. The elements' energies are our DFT code's too, as the chemical potentials are. The structures, the spins, the orbitals that decide which states count and the relaxation that follows a capture are VASP's. So are r²SCAN's own gap and band edges above.", "The level (+1/−3) takes more than one electron at once (negative U), and there the charge 0 lies 0.32 eV higher with its electron self-trapped (and its self-interaction taken out), −1 lies 0.20 eV higher and −2 lies 0.26 eV higher.", "At a charge of +1, it has 3 O at 1.90 to 1.96 Å, where Sb had 3 O at 1.99 to 2.03 Å. At a charge of −3, it has 1 O at 2.07 Å, where Sb had 3 O at 1.99 to 2.03 Å (of which 2 O are now 3.22 to 3.47 Å away), and lies 1.2 Å off the site.", "At a charge of −1 it or the atoms near it can rearrange, but the best such structure that was found misses being stable by 0.20 eV where it comes nearest: it has 3 O at 1.99 to 2.34 Å, where Sb had 3 O at 1.99 to 2.03 Å (of which 1 O is now 3.02 Å away), and lies 0.7 Å off the site.", "At a charge of −3 the defect can capture a hole from the valence-band top, which frees 1.85 eV. The atoms then move, by 6.7 amu^½ Å in mass-weighted distance, and give 0.76 eV to phonons, so the emission peaks at 1.09 eV. Of that relaxation, 0.27 eV is the correction for the cell's size, mostly for the ions' polarisation beyond it. The motion and its forces are only those within the cell. By the forces that set off that motion, the phonons' mean energy is 46 meV, and so the Huang–Rhys factor is 16. That makes the band 0.44 eV wide at half its height in the cold, and 0.52 eV at 300 K. The two states' parabolas cross 0.39 eV up, which is the classical barrier to capture without light. Any error in HSE06's gap passes into these energies. This capture is at the level (−2/−3), 1.85 eV above the valence-band top and 1.34 eV below the conduction-band bottom. That isn't among the levels above, since the state at a charge of −2 misses being stable by 0.26 eV where it comes nearest. In that state, with one unpaired electron and 58% of the atoms' spin on one Te, it has 1 O at 2.01 Å, where Sb had 3 O at 1.99 to 2.03 Å (of which 2 O are now 2.87 to 3.25 Å away), and lies 1.0 Å off the site. Stiff modes rule the phonons' mean energy, and far softer ones the atoms' motion, so that Huang–Rhys factor can't be trusted. In our tests in GaN, this method's emission peaks were 0.15 to 0.9 eV too low.", "With the Fermi level at the valence-band top, the formation energy is 1.71 eV at a charge of 0. By these runs that charge is never stable.", "O₂ is taken as no richer than at 1000 K and 1 bar, and all else is at 0 K. With the Fermi level less than 0.72 eV above the valence-band top, or less than 0.63 eV below the conduction-band bottom, its energy is below zero, so it would form until it had pushed the Fermi level back.", "Only the nearest neighbours are listed, so longer bonds may be left out. HSE06 often makes so wide a gap too narrow, by a few tenths of an eV or, in the widest, by over 2 eV, so levels may lie further from one edge or both than is given, and one just inside the true gap may be missed. The edges' error also passes into the formation energies of charged states, and of those with a shallow or localised carrier.", "Another form of this crystal is 2 meV per atom lower, so this one may be unstable to a distortion that this supercell can't hold."]}, "run_times": {"this_property": ["Our DFT code, r²SCAN single point, 2 runs (20 atoms): 15 s (36 k-points) and 28 s (120 k-points) on 4 vCPUs (AMD EPYC).", "Our DFT code, HSE06 single point (20 atoms, 36 k-points): 77 s on 16 vCPUs (AMD EPYC).", "Our DFT code, r²SCAN single point with band energies (20 atoms, 64 k-points, bands at 4 k-points): 23 s on 4 vCPUs (AMD EPYC).", "Our DFT code, r²SCAN DFPT Γ-point phonons, permittivity and Born charges with their ground state (20 atoms, 48 k-points, further k-points of its own for the field's response): 67 s on 16 vCPUs (AMD EPYC).", "Our DFT code, r²SCAN DFPT Γ-point phonons with their ground state (20 atoms, 160 k-points): 1.9 min on 16 vCPUs (AMD EPYC).", "pydefect, finite-size charge corrections, 27 runs: 2 to 7 s each on 4 vCPUs, summing to 83 s.", "Our DFT code, r²SCAN single point, 7 runs (80 atoms, 1 k-point): from 64 s to 3.2 min (spin-polarised, charged cell) on 4 vCPUs (Intel Xeon), summing to 13 min.", "Our DFT code, r²SCAN single point with band energies (20 atoms, 64 k-points, bands at 14 k-points): 68 s on 4 vCPUs (Intel Xeon).", "Its runs, timed or not, include those on the perfect crystal, and any on an element, but not those behind its hull of competing phases."]}}